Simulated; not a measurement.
{"formula": "GaAlAs2", "space_group": "R3m", "property": "piezoelectric response", "method": {"name": "r²SCAN, from the Berry phases and stresses of strained cells, the Born charges and the vibrations at Γ, at 0 K", "program": "dft", "known_error": "In our tests of r²SCAN on three crystals like wurtzite, d₃₃ was 2 to 20% from the measured one, and a soft crystal's coefficients, or those whose electrons' and atoms' parts largely cancel, can be much further off."}, "notes": ["The coefficients are the independent ones of one domain, in Voigt's notation, with x along a and y in the plane of a and b. e is for a held strain, and d for a free crystal.", "The remaining notes are on the crystal's structure and ground state.", "The gap in r²SCAN is typically 20 to 30% too narrow, by our tests."], "caution": "Some of these results are doubtful; see the notes after them.", "structure": {"cell": {"a": 4.012, "c": 19.652}, "sites": [["Ga", "3a", 0, 0, 0], ["Al", "3a", 0, 0, 0.4995], ["As", "3a", 0, 0, 0.125], ["As", "3a", 0, 0, 0.6247]], "relaxed_in": "r²SCAN", "starting_structure": "a calculated one from the Materials Project"}, "values": {"largest_longitudinal_e_C_per_m2": 0.18, "largest_longitudinal_d_pC_per_N": 1.5, "largest_shear_d_pC_per_N": 2.7, "size_of_hydrostatic_d_pC_per_N": 0.0, "largest_longitudinal_g_mV_m_per_N": 14.6, "largest_thickness_coupling_k2_percent": 0.2, "largest_shear_thickness_coupling_k2_percent": 0.4, "largest_clamped_film_e31f_C_per_m2": 0.16, "largest_harvesting_figure_GPa": 0.2, "e_C_per_m2": {"e15": 0.1, "e22": 0.12, "e31": 0.08, "e33": -0.16}, "d_pC_per_N": {"d15": 1.8, "d22": 1.0, "d31": 0.7, "d33": -1.3}, "elastic_constants_GPa": {"C11": 144, "C12": 43.8, "C13": 34.8, "C33": 153, "C44": 40.6, "C14": -12.6}}, "ground_state": {"method": "r²SCAN", "program": "dft", "energy_above_hull_meV_per_atom": 3, "magnetic_order": "none"}, "notes_on_the_results": {"notes": ["The longitudinal e is largest in size along (x, y, z) = (0.00, 0.94, 0.35), at +0.18 C/m². Of that, +0.86 comes from the electrons with the atoms held, and −0.68 from the atoms' shifts.", "A plate's most nearly longitudinal thickness vibration has a coupling k² of up to 0.2%, with the plate's normal along (x, y, z) = (0.00, 0.94, 0.35). Along it, the static permittivity with the cell held is 11.8, and the stiffness against stretching is 153 GPa. A shear thickness vibration's k² is up to 0.4%, with the normal along a. Its motion is along (x, y, z) = (0.00, 0.82, −0.57), with an e of 0.16 C/m² in size and a stiffness at zero field of 58.9 GPa. The static permittivity along that normal is 11.8.", "In a film that its substrate holds in the plane, the transverse coefficient e₃₁,f, which is the charge on its faces for a stretch in the plane, is up to 0.16 C/m² in size, with the film's normal along (x, y, z) = (0.00, −0.81, 0.58). With that normal, e₃₁,f is −0.16 C/m² for a stretch along (x, y, z) = (0.00, 0.58, 0.81), against +0.14 for one across that. Of the −0.16, −0.75 comes from the electrons with the atoms held, and +0.59 from the atoms' shifts. The harvesting figure e₃₁,f²/ε is up to 0.2 GPa, with the normal along (x, y, z) = (0.00, −0.81, 0.58), where the film's relative permittivity is 11.8.", "In size, the largest longitudinal d is 1.5 pC/N, along (x, y, z) = (0.00, 0.93, 0.36). The largest voltage coefficient g of a plate with electrodes on its faces, which is d over the free crystal's permittivity, both along its normal, is 14.6 mV m/N, along (x, y, z) = (0.00, 0.93, 0.36). The largest shear coefficient of any cut is 2.7 pC/N in size, with the field along a, and the shear in a plane that contains the field. The hydrostatic coefficient, which is the polarisation that an equal pressure on all sides gives, is 0.0 pC/N in size. For a field along the polar axis, in whichever sense gives the larger result, the least of the three principal strain coefficients is −0.7 pC/N. That is no further from zero than its error of 0.8 pC/N, so its sign isn't settled.", "The electrons' and the atoms' parts largely cancel, so e and the figures that follow from it are rough."]}, "run_times": {"this_property": ["r²SCAN DFPT Γ-point phonons, permittivity and Born charges with their ground state (4 atoms, 256 k-points, 864-point k-mesh for the density and further k-points of its own for the field's response): 47 s on 4 vCPUs (AMD EPYC 9R45).", "r²SCAN single point with Berry-phase polarisation, 5 runs (4 atoms, 8×8×8 k-mesh): 16 to 28 s each on 4 vCPUs (AMD EPYC), summing to 2.0 min.", "Together these used 11 vCPU-minutes."]}}